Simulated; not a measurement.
{"formula": "La4TeS3", "space_group": "P6_3/mmc", "property": "optical response and colour of a metal", "method": {"name": "r²SCAN+rVV10", "program": "dft", "known_error": "In our tests on 21 metals, its reflectance near 633 nm missed the measured one by 4 percentage points in the median, but by 19 to 28 in copper, TiN and AuAl₂, and in an earlier test by 38 in VN."}, "notes": ["The spectrum is that of independent particles, without local fields or spin–orbit coupling. The free electrons' damping isn't calculated, but taken as 0.1 eV. The transitions between bands are smeared by 0.1 eV, and their lifetimes, which would smooth peaks and dips, are left out.", "A reflectance is a flat surface's at normal incidence, and the colour is that of its mirror reflection in daylight. They and ε are means over polarisations. The film is free-standing and has that mean ε, and the sunlight is AM1.5G. The sphere is far smaller than the wavelength, and a value for a range is a mean over photon energy. The dip is the lowest clear local minimum from 390 to 750 nm, and its place is only rough.", "r²SCAN+rVV10 misplaces the f levels of La, so the transitions from or to them are unreliable.", "The lowest plasmon is taken as the first energy at which ε₁ rises through zero with an ε₂ under 2, or under 5 if that zero is sharp. The strongest peak of energy loss can lie far higher."], "values": {"unscreened_plasma_energy_of_free_electrons_eV": 2.65, "least_unscreened_plasma_energy_over_polarisations_eV": 1.02, "polarisation_of_plasmon_and_onset": "across c", "lowest_plasmon_eV": 2.14, "interband_onset_eV": null, "width_of_clear_window_above_plasmon_eV": 0.0, "reflectance_percent": {"450 nm": 20, "550 nm": 13, "633 nm": 53, "650 nm": 58}, "permittivity_at_633_nm": {"ε1": -2.4, "ε2": 2.3}, "dip_in_reflectance": {"wavelength_nm": 530, "reflectance_percent": 12}, "interband_ε2": {"0.5 eV": 80, "0.75 eV": 33, "1 eV": 31, "1.25 eV": 14, "1.5 eV": 4.8, "2 eV": 2.1, "3 eV": 4.3, "5 eV": 6.0}, "plasmonic_quality_−ε1/ε2_at_633_nm": 1.1, "colour_CIELAB": {"L*": 54, "a*": 35, "b*": 5, "C*": 36}, "sunlight_absorbed_by_an_opaque_piece_percent": 44, "daylight_through_a_10_nm_film_percent": 78, "width_of_hyperbolic_range_eV": 0.0, "absorption_of_a_small_sphere_in_water_um2_per_um3": {"400 to 700 nm": 32, "700 to 1350 nm": 12}, "mean_interband_ε2_from_800_to_2500_nm": 28}, "structure": {"cell": {"a": 4.211, "c": 28.429}, "sites": [["La", "4e", 0, 0, 0.1733], ["La", "4f", "1/3", "2/3", 0.0605], ["Te", "2c", "1/3", "2/3", 0.25], ["S", "2a", 0, 0, 0], ["S", "4f", "1/3", "2/3", 0.6169]], "relaxed_in": "r²SCAN+rVV10", "starting_structure": "a calculated one from the Alexandria database"}, "ground_state": {"method": "r²SCAN+rVV10", "program": "dft", "energy_above_hull_meV_per_atom": 12, "magnetic_order": "none"}, "notes_on_the_results": {"notes": ["The free electrons' plasma energy is 2.65 eV (3.2 across c and 1.0 along c). The plasmon is given for light polarised across c, where the crystal conducts best. With the transitions between bands, the lowest plasmon lies at 2.14 eV, where that polarisation's ε₁ rises through zero and ε₂, with the free electrons' part, is 1.8. By axis, the lowest plasmons are: 2.14 eV across c and none under 8 eV (a zero at 2.21 eV is too damped) along c.", "Up to 8 eV, the mean ε₂ of the transitions between bands has local peaks of 4.3 at 3.0 eV and 8.6 at 5.9 eV. For light polarised across c, the ε₂ of the transitions between bands is already over 1 at 0.3 eV, the lowest energy that is looked at, so no onset is given. It is over 1 at the plasmon, so no clear window, in which it would stay under 1, opens there.", "At 633 nm, depending on the polarisation, it reflects 50% across c and 57% along c, a contrast of 7 points.", "Between 0.5 and 5 eV, a small sphere of it in water absorbs with its most prominent peak at 1.91 eV, where its cross-section for each volume is 76 μm² per μm³ and ε is −2.6 + 2.2i for the polarisation that absorbs most. The sphere's plasmon needs ε₁ near −3.5 and a small ε₂.", "From 0.3 eV, the lowest energy that is looked at, to 0.96 eV, ε₁ is negative for one polarisation and positive for another, and that is the widest of several such stretches. But to count as hyperbolic it has to be larger in size than ε₂ in both, and no such range is 0.05 eV wide. Within that stretch it comes nearest at 0.80 eV, where ε is −42 + 27i across c and 26 + 43i along c."]}, "run_times": {"this_property": ["r²SCAN+rVV10 single point with independent-particle optics (16 atoms, 200 k-points, 295 bands, k·p interpolation between the k-points): 81 s on 16 vCPUs (AMD EPYC)."]}}